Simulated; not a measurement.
{"formula": "Rb2PbI2Br2", "space_group": "I4/mmm", "property": "band gap", "method": {"name": "HSE06, without phonons or spin–orbit coupling, but for the values that name the coupling", "program": "dft", "known_error": "In our tests on ten halides of Tl or Pb, HSE06 without spin–orbit coupling missed the measured gap by 0.3 eV on average, either way."}, "notes": ["The change that spin–orbit coupling makes to the gap is from HSE06 made self-consistent with it.", "If this is a halide perovskite, its gap with the coupling is far too narrow: in our tests by 0.5 eV with germanium, and in static cubic cells by 1.1 to 2.1 with tin and 1.5 with lead.", "Coordinates of k are in the reciprocal axes of the conventional cell."], "structure": {"cell": {"a": 5.818, "c": 18.37}, "sites": [["Rb", "4e", 0, 0, 0.3687], ["Pb", "2a", 0, 0, 0], ["I", "4e", 0, 0, 0.1731], ["Br", "4c", 0, 0.5, 0]], "relaxed_in": "r²SCAN+rVV10", "starting_structure": "a calculated one from the Alexandria database"}, "values": {"band_gap_eV": 2.63, "gap_type": "direct", "valence_top_at": "zone-boundary point k = (0.5, 0.5, 0)", "conduction_bottom_at": "zone-boundary point k = (0.5, 0.5, 0)", "least_direct_gap_eV": 2.63, "band_gap_with_spin_orbit_eV": 1.75, "least_direct_gap_with_spin_orbit_eV": 1.75}, "ground_state": {"method": "r²SCAN+rVV10", "program": "dft", "energy_above_hull_meV_per_atom": 49, "band_gap_eV": 2.35, "band_gap_with_spin_orbit_eV": 1.49, "magnetic_order": "none"}, "run_times": {"this_property": ["HSE06 single point with band energies (7 atoms, 32 k-points, bands at 1 k-point): 8 s on 16 vCPUs (Intel Xeon).", "HSE06 single point (7 atoms, 16 k-points): 11 s on 16 vCPUs (Intel Xeon).", "HSE06+SOC single point (7 atoms, 16 k-points): 34 s on 16 vCPUs (Intel Xeon).", "Together these used 14 vCPU-minutes."]}}